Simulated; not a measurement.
{"formula": "ZnMnO2", "space_group": "Pna2_1", "property": "piezoelectric response", "method": {"name": "r²SCAN+U (U = 1.7 eV on Mn), from the Berry phases and stresses of strained cells, the Born charges and the vibrations at Γ, at 0 K, with those charges from Berry phases, and with the electronic permittivity in HSE06, in its magnetic order", "program": "dft", "known_error": "In our tests of r²SCAN on three crystals like wurtzite, d₃₃ was 2 to 20% from the measured one, and a soft crystal's coefficients, or those whose electrons' and atoms' parts largely cancel, can be much further off; none of those tests was on a magnet."}, "notes": ["Perturbation theory here doesn't take r²SCAN with spin, so the electronic permittivity, on which k² and g rest in part, is HSE06's. In our tests HSE06's electronic permittivity was 5% below the measured one in MnO, and 7 to 25% below PBEsol+U's in four oxides.", "The coefficients are the independent ones of one domain, in Voigt's notation, with x along a and y in the plane of a and b. e is for a held strain, and d for a free crystal. Both change sign in the inverted crystal.", "The remaining notes are on the crystal's structure and ground state.", "In our tests on oxides of divalent Mn or Ni, the gap in r²SCAN with a U was mostly too narrow, by up to 1.8 eV.", "r²SCAN+U can choose the wrong magnetic order, or give one to a crystal that really has none."], "structure": {"cell": {"a": 5.697, "b": 6.635, "c": 5.319}, "sites": [["Zn", "4a", 0.0792, 0.1253, 0], ["Mn", "4a", 0.0839, 0.6244, 0.0004], ["O", "4a", 0.0765, 0.1184, 0.6285], ["O", "4a", 0.0907, 0.6318, 0.613]], "relaxed_in": "r²SCAN+U (U = 1.7 eV on Mn)", "starting_structure": "a calculated one from the Alexandria database"}, "values": {"largest_longitudinal_e_C_per_m2": 1.17, "largest_longitudinal_d_pC_per_N": 15.2, "largest_shear_d_pC_per_N": 21.4, "size_of_hydrostatic_d_pC_per_N": 0.2, "largest_longitudinal_g_mV_m_per_N": 143, "largest_thickness_coupling_k2_percent": 8.4, "largest_shear_thickness_coupling_k2_percent": 17.9, "largest_clamped_film_e31f_C_per_m2": 1.32, "largest_harvesting_figure_GPa": 20.1, "e_C_per_m2": {"e15": 0.44, "e24": 0.44, "e31": 0.58, "e32": 0.62, "e33": -1.17}, "d_pC_per_N": {"d15": 14.9, "d24": 14.7, "d31": 7.1, "d32": 8.4, "d33": -15.2}, "elastic_constants_GPa": {"C11": 173, "C12": 116, "C13": 106, "C22": 180, "C23": 112, "C33": 188, "C44": 30.0, "C55": 29.8, "C66": 31.7}}, "ground_state": {"method": "r²SCAN+U", "program": "dft", "energy_above_hull_meV_per_atom": 9, "magnetic_order": "antiferromagnetic"}, "notes_on_the_results": {"notes": ["The longitudinal e is largest in size along c, at −1.17 C/m². Of that, +0.71 comes from the electrons with the atoms held, and −1.88 from the atoms' shifts, which follow the vibration at 373 cm⁻¹ (79% O and 13% Mn, by kinetic energy).", "A plate's most nearly longitudinal thickness vibration has a coupling k² of up to 8.4%, with the plate's normal along c. Along it, the static permittivity with the cell held is 9.0, and the stiffness against stretching is 188 GPa. A shear thickness vibration's k² is up to 17.9%, with the normal along (x, y, z) = (0.00, 0.54, 0.84). Its motion is along (x, y, z) = (0.00, 0.87, −0.50), with an e of 0.77 C/m² in size and a stiffness at zero field of 34.9 GPa. The static permittivity along that normal is 8.7.", "In a film that its substrate holds in the plane, the transverse coefficient e₃₁,f, which is the charge on its faces for a stretch in the plane, is up to 1.32 C/m² in size, with the film's normal along c. With that normal, e₃₁,f is +1.32 C/m² for a stretch along (x, y, z) = (0.00, 1.00, 0.00), against +1.24 for one across that. Of the +1.32, −0.77 comes from the electrons with the atoms held, and +2.09 from the atoms' shifts, which follow the vibration at 373 cm⁻¹ (79% O and 13% Mn, by kinetic energy). The harvesting figure e₃₁,f²/ε is up to 20.1 GPa, with the normal along c, where the film's relative permittivity is 9.8.", "In size, the largest longitudinal d is 15.2 pC/N, along c. The largest voltage coefficient g of a plate with electrodes on its faces, which is d over the free crystal's permittivity, both along its normal, is 143 mV m/N, along c. The largest shear coefficient of any cut is 21.4 pC/N in size, with the field along (x, y, z) = (0.00, 0.52, 0.85), and the shear in a plane that contains the field. The hydrostatic coefficient, which is the polarisation that an equal pressure on all sides gives, is 0.2 pC/N in size. For a field along the polar axis, in whichever sense gives the larger result, the least of the three principal strain coefficients is −8.4 pC/N.", "For comparison, the crystal was relaxed again and calculated wholly in PBEsol, with a U of 3.9 eV on Mn. Its volume there is the same. Its gap on the k-mesh is then 0.96 eV. That gives a largest longitudinal e of 1.15 C/m² and d of 15.3 pC/N. That relaxation, and any run in PBEsol with phonons or Berry phases, count in this record's times, but not in its values."]}, "run_times": {"this_property": ["r²SCAN+U finite-difference Γ-point phonons with their ground state (16 atoms, 120 k-points, spin-polarised): 13 min on 16 vCPUs (Intel Xeon).", "r²SCAN+U single point with Berry-phase polarisation, 32 runs (16 atoms, spin-polarised): from 25 s to 94 s (both of those: 294 k-points) on 16 vCPUs, summing to 24 min.", "HSE06 single point (16 atoms, 48 k-points, spin-polarised): 63 s on 16 vCPUs (AMD EPYC).", "HSE06 DFPT permittivity and Born charges with their ground state (16 atoms, 48 k-points, further k-points of its own for the field's response, spin-polarised): 11 min on 32 vCPUs (AMD EPYC).", "PBEsol+U single point (16 atoms, 48 k-points, spin-polarised): 34 s on 4 vCPUs (Intel Xeon).", "PBEsol+U single point, 2 runs (16 atoms, spin-polarised): 15 s (200 k-points) and 17 s (256 k-points) on 16 vCPUs (AMD EPYC).", "PBEsol+U relaxation (16 atoms, 96 k-points, spin-polarised, 4 steps): 24 s on 16 vCPUs (Intel Xeon).", "PBEsol+U single point with band energies, 2 runs (16 atoms, 200 k-points, spin-polarised): 15 s (bands at 6 k-points) and 60 s (bands at 198 k-points) on 16 vCPUs.", "PBEsol+U DFPT Γ-point phonons, permittivity and Born charges with their ground state (16 atoms, 120 k-points, further k-points of its own for the field's response, spin-polarised): 4.0 min on 16 vCPUs (Intel Xeon).", "PBEsol+U single point with Berry-phase polarisation, 7 runs (16 atoms, 504 k-points, spin-polarised): 29 to 65 s each on 16 vCPUs (AMD EPYC), summing to 5.2 min.", "Together these used 19 vCPU-hours."]}}